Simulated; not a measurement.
{"formula": "Hf3Te2", "space_group": "I4/mmm", "property": "dilute substitutional solute", "of": {"solute": "Cu"}, "method": {"name": "r²SCAN+rVV10 supercell, relaxed in a fixed cell and corrected for its strain", "program": "dft", "known_error": "In pure non-magnetic metals, plain r²SCAN missed 22 measured heats of solution by 0.13 eV on average and up to 0.5, 32 changes of volume by 0.6 Å³ and up to 3.8, with transition metals' the worst, and 18 bindings with a vacancy by 0.07 eV and up to 0.2, and all three heats at saturation were 0.3 to 0.7 eV too high; no compound was checked."}, "notes": ["One atom of Cu took the place of one of Hf or Te in a supercell of 50 atoms that repeats every 10.8 Å, and the atoms were relaxed in the fixed cell. Each of three unlike sites was calculated.", "An element's sites are numbered in the order in which the structure lists them.", "The values leave out spin–orbit coupling."], "values": {"replaces": "Hf", "site": ["Hf", "2a", 0, 0, 0], "heat_of_solution_from_its_element_eV": 1.22, "chemical_potential_of_the_replaced_atom_for_that_heat_from_its_element_eV": -0.29, "heat_of_solution_at_saturation_eV": 1.36, "change_of_volume_Å3_per_solute_atom": -4.3}, "structure": {"cell": {"a": 3.683, "c": 18.253}, "sites": [["Hf", "2a", 0, 0, 0], ["Hf", "4e", 0, 0, 0.4064], ["Te", "4e", 0, 0, 0.1657]], "relaxed_in": "r²SCAN+rVV10", "starting_structure": "a calculated one from the Materials Project"}, "ground_state": {"method": "r²SCAN+rVV10", "program": "dft", "energy_above_hull_meV_per_atom": 0, "magnetic_order": "none"}, "notes_on_the_results": {"notes": ["Its heat of solution on Hf1 is 1.22 eV, counted from fcc Cu (space group Fm-3m). That is for the growth of the host that favours the solute most, with a chemical potential, counted from the element at 0 K, of −0.29 eV for Hf, in equilibrium with solid Hf₅Te₈ (structure by analogy). The heat would be 1.39 eV on Hf2 and 1.55 eV on Te, in the growth that favours each. So those differences needn't be site preferences. The Cu prefers the site of Hf1 to that of Te by 0.77 eV where the host is grown poorest in Hf, and the site of Hf1 to that of Te by 0.04 eV where it is poorest in Te. At saturation the heat on Hf1 is 1.36 eV, with chemical potentials, counted from the elements at 0 K, of −0.14 eV for Cu and −0.29 eV for Hf, in equilibrium with solid Hf₂Cu₇ (structure by analogy) and solid Hf₅Te₈ (structure by analogy). That heat depends on how stable solid Hf₂Cu₇ and solid Hf₅Te₈ really are, for which only a predicted structure was used. The higher the heat at saturation, the less dissolves.", "With the Cu on Hf1, relaxing moves the nearest atoms: 2 Te by 0.02 Å inwards; 8 Hf by 0.11 Å inwards. The Cu stays on the site, and as nearest neighbours has 2 Te at 3.00 Å and 8 Hf at 3.01 Å. By the cell's stress and the host's bulk modulus, each atom of Cu would shrink the crystal by 4.3 Å³, or 17% of a mean atom's volume. The Cu has next to no moment.", "On Hf2 the Cu would change the volume by +0.8 Å³, ends 0.69 Å off the site, and has 5 Hf at 2.77 to 2.86 Å and 4 Te at 3.24 Å. On Te it would change the volume by −4.3 Å³, and has 5 Hf at 2.67 to 2.78 Å.", "No site between the atoms was calculated. Each cell was relaxed again after the Cu had been pushed 0.3 Å off its place, so that no symmetry could hold it. That gained no more than 0.02 eV. A lower form may still have been missed. Zero-point motion and the entropy of vibrations are left out."]}, "run_times": {"this_property": ["Choice of a supercell: 2 s on 16 vCPUs (AMD EPYC).", "r²SCAN+rVV10 single point (5 atoms, 1,200 k-points): 72 s on 4 vCPUs (AMD EPYC).", "r²SCAN+rVV10 single point, 2 runs (5 atoms, 1,200 k-points): 36 to 77 s each on 4 vCPUs (AMD EPYC).", "r²SCAN+rVV10 single point, 6 runs (50 atoms): from 86 s (18 k-points, spin-polarised) to 8.0 min (120 k-points) on 16 vCPUs (AMD EPYC), summing to 26 min.", "r²SCAN+rVV10 relaxation in a fixed cell, 9 runs (50 atoms, 18 k-points): from 63 s (4 steps) to 3.1 min (9 steps) on 16 vCPUs (AMD EPYC), summing to 20 min.", "Together these used 12 vCPU-hours.", "Its runs, timed or not, include those on the perfect crystal, but not any shared ones behind its elements' energies and its competing phases."]}}